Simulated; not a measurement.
{"formula": "Cd3PI2Br", "space_group": "Pm", "property": "Bader charges", "method": {"name": "r²SCAN+rVV10, with Bader's analysis of the density", "program": "our DFT code", "known_error": "In our tests on over 100 crystals, our DFT code's and VASP's mean charges of an element differed by 0.01 e in the median, and by about 0.3 e at most, in perchlorates, where our DFT code's match a calculation with all the electrons."}, "notes": ["Sites are numbered by element in the order of the structure's list, and are given only where an element's atoms differ by 0.05 e or more.", "A Bader charge is not an oxidation state: in a salt it's usually smaller, and in an alloy it also counts how the atoms share the space.", "Our own script averages the atoms' charges, and gives any maximum of the density on a bond between two like atoms of a non-metal or metalloid to those atoms.", "The values leave out spin–orbit coupling.", "The remaining notes are on the crystal's structure and ground state.", "The gap in r²SCAN+rVV10 is typically 20 to 30% too narrow, by our tests."], "structure": {"cell": {"a": 7.127, "b": 4.41, "c": 7.592, "beta": 90.94}, "sites": [["Cd", "1a", 0, 0, 0], ["Cd", "1a", 0.4608, 0, 0.7373], ["Cd", "1b", 0.017, 0.5, 0.5807], ["P", "1a", 0.1155, 0, 0.6958], ["I", "1a", 0.6182, 0, 0.0803], ["I", "1b", 0.1465, 0.5, 0.2116], ["Br", "1b", 0.6207, 0.5, 0.5719]], "relaxed_in": "r²SCAN+rVV10", "starting_structure": "a calculated one, made by putting other elements into a structure from the Materials Project or the Crystallography Open Database and relaxing it with the learned potential PET-OMat"}, "values": {"mean_charges_e": {"Cd": 0.75, "P": -0.81, "I": -0.44, "Br": -0.58}, "charges_of_unlike_sites_e": {"Cd1": 0.72, "Cd2": 0.82, "Cd3": 0.72}, "mean_basin_volumes_Å3": {"Cd": 23.2, "P": 30.2, "I": 49.0, "Br": 39.9}}, "ground_state": {"method": "r²SCAN+rVV10", "program": "our DFT code", "energy_above_hull_meV_per_atom": 32, "magnetic_order": "none"}, "run_times": {"this_property": ["Our DFT code, r²SCAN+rVV10 single point with Bader charges (7 atoms, 168 k-points): 52 s on 4 vCPUs (Intel Xeon)."]}}